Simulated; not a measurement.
{"material": "amorphous As₂₇In₁₈Ge₁₀Se₄₅", "family": "selector and phase-change alloys", "design": {"base": "Se", "second": "As", "second_percent": 27, "third": "In", "third_percent": 18, "fourth": "Ge", "fourth_percent": 10}, "nominal_atomic_percent": {"As": 27.0, "Ge": 10.0, "In": 18.0, "Se": 45.0}, "method": "One cell of this glass, which learned potentials quenched from the melt and DFT then relaxed. One cell's values scatter about the glass's. The melts were cooled under a load, which was chosen to bring six trial glasses near their measured densities. So fast a quench leaves more disorder than a real glass has, and the composition may really crystallise or unmix. VASP then calculated the cells in r²SCAN+rVV10 at one k-point, without spin. A cell counts as relaxed if no force is over 0.15 eV/Å. A learned potential proposes how the ions follow a strain or a field, and directions in which it slides are pinned. That can leave one cell's modulus a fifth too high. The moduli are Voigt's averages, an upper bound. Neighbours are counted within 0.4 Å of the sum of their covalent radii but not across four-membered rings, and their means are over the atoms. The mean bond length averages each kind of bond's median. The formation energy is from the elements' crystals and molecules, whose runs had their own cutoff and k-meshes, with no correction. The electrons' responses are plain r²SCAN's. The spectrum is of independent electrons on a finer mesh, with the empty bands raised by HSE06's shift. Tauc's line is fitted where α is 100,000 to 400,000 per cm. The index is at 1550 nm, from that spectrum alone. The index leaves out the defects' absorption, below the Tauc gap or under 0.25 eV in r²SCAN. A nearly gapless cell's index can be a fifth from the others'.", "check_against_measurements": {"summary": "Against measurements on chalcogenide films and glasses, this method's mean error, and its root-mean-square error in a change, were: density 3% low and 4% (32 cases, and 1 with no value); Young's modulus 14% low and 20% (32 cases); index 7% high and 11% (18 cases); dielectric constant κ 4% high and 24% (8 cases, and 2 with no value); Tauc gap 22% low and 29% (27 cases). Over amorphous materials of all sorts, they were 1% high and 2% for 50 bond lengths, and 1% high and 13% for 53 coordination numbers. Between like materials the Tauc gap did no better than predicting no change. There were too few cases to judge dielectric constant κ. No formation energy or thermal conductivity was compared.", "properties": {"density": {"bar": "met", "least_change_taken_as_resolved": "10%"}, "Young's modulus": {"bar": "missed, with an error in a change of 20%, against a bar of 13% and 44% for predicting no change", "least_change_taken_as_resolved": "22%"}, "refractive index": {"bar": "missed, with an error in a change of 11%, against a bar of 3.5% and 22% for predicting no change", "least_change_taken_as_resolved": "13%"}, "mean bond length": {"bar": "missed, with an error in a change of 2.7% among films, against a bar of 2% and 22% for predicting no change", "least_change_taken_as_resolved": "4%"}, "mean coordination number": {"bar": "missed, with an error in a change of 13% (15% among films), against a bar of 10% and 69% for predicting no change", "least_change_taken_as_resolved": "17%"}}, "failed": {"Tauc gap, between like materials": "an error in a change of 29%, against a bar of 9% and 24% for predicting no change"}}, "atoms_in_the_cell": {"As": 28, "Ge": 10, "In": 18, "Se": 46}, "density_g_per_cm3": 5.08, "youngs_modulus_gpa": 28.236, "mean_coordination": 3.137, "mean_bond_length_angstrom": 2.566, "formation_energy_ev_per_atom": -0.246, "static_dielectric_constant": 16.211, "refractive_index": 3.207, "tauc_gap_ev": 1.037, "bulk_modulus_gpa": 22.931, "shear_modulus_gpa": 10.904, "electronic_dielectric_constant": 9.504, "hse06_gap_between_levels_at_gamma_ev": 1.266, "failures": [], "structure_from_the_learned_potential": {"cubic_cell_side_angstrom": 14.02, "positions_angstrom": {"As": [[6.84, 11.037, 12.707], [2.193, 6.263, 8.168], [0.407, 3.209, 5.728], [12.892, 5.721, 12.898], [2.03, 0.276, 8.539], [2.875, 5.48, 5.968], [0.921, 4.729, 9.638], [3.776, 8.848, 2.714], [0.306, 1.006, 10.216], [0.715, 8.1, 7.467], [0.636, 12.326, 7.763], [0.786, 5.375, 4.62], [4.398, 11.985, 4.731], [12.789, 13.358, 9.221], [9.65, 8.647, 11.943], [9.803, 12.723, 12.254], [7.763, 12.349, 10.815], [1.6, 11.177, 11.102], [2.842, 3.021, 6.233], [9.592, 12.294, 5.278], [10.252, 1.48, 5.595], [13.557, 2.832, 8.646], [11.29, 6.827, 0.364], [13.421, 13.526, 5.886], [9.196, 10.605, 13.374], [11.681, 11.764, 10.843], [2.034, 8.96, 5.523], [11.181, 5.815, 11.053]], "Ge": [[11.463, 3.721, 9.704], [6.388, 0.372, 11.296], [2.451, 4.357, 12.191], [11.276, 3.747, 5.87], [5.407, 4.921, 2.315], [3.239, 12.833, 10.165], [11.886, 11.561, 5.634], [11.231, 10.348, 2.203], [0.886, 1.61, 13.201], [10.422, 10.83, 8.956]], "In": [[11.135, 7.358, 4.358], [12.665, 13.732, 1.535], [0.601, 8.551, 0.939], [10.715, 0.562, 8.011], [7.884, 5.904, 5.631], [5.727, 1.495, 0.935], [3.299, 12.107, 0.581], [5.052, 7.58, 13.722], [12.272, 8.978, 11.517], [8.496, 9.892, 4.804], [4.56, 7.97, 5.694], [4.962, 5.521, 9.362], [12.388, 3.265, 0.848], [4.701, 9.503, 9.711], [5.914, 1.987, 4.909], [0.605, 1.915, 3.465], [7.919, 3.11, 8.674], [6.526, 4.103, 12.713]], "Se": [[3.539, 2.788, 3.964], [5.764, 7.73, 8.097], [9.86, 4.909, 4.172], [10.262, 4.677, 0.437], [5.159, 11.954, 9.103], [0.996, 3.255, 1.226], [9.957, 1.863, 10.215], [5.452, 9.686, 1.269], [4.97, 13.787, 6.137], [2.905, 6.979, 1.452], [9.386, 7.981, 6.386], [9.035, 12.379, 7.741], [1.953, 10.418, 2.37], [12.396, 1.216, 13.198], [12.688, 9.903, 4.081], [7.003, 5.96, 0.51], [8.063, 1.406, 6.538], [0.377, 7.591, 12.431], [4.099, 13.982, 12.113], [10.118, 4.685, 7.896], [3.047, 3.436, 9.882], [12.378, 7.146, 9.486], [3.771, 6.421, 11.661], [6.253, 6.925, 3.89], [5.263, 13.205, 1.835], [4.256, 3.393, 13.808], [0.964, 13.359, 0.193], [0.67, 13.297, 3.855], [5.824, 1.637, 9.426], [7.601, 1.642, 13.035], [7.353, 5.1, 10.49], [6.037, 10.326, 5.631], [12.123, 10.068, 7.503], [2.794, 11.085, 6.414], [7.128, 2.893, 2.724], [11.938, 1.837, 2.971], [6.375, 8.873, 11.681], [9.447, 8.774, 2.528], [12.62, 10.312, 0.304], [2.107, 9.286, 9.724], [13.252, 6.533, 6.077], [12.893, 6.735, 2.189], [10.429, 12.536, 2.323], [3.03, 10.27, 12.784], [8.974, 9.124, 9.7], [6.141, 4.33, 6.889]]}}, "structure_relaxed_by_dft": {"cubic_cell_side_angstrom": 14.072, "positions_angstrom": {"As": [[6.647, 10.96, 12.759], [2.261, 6.482, 8.104], [0.815, 2.768, 5.742], [12.901, 5.779, 12.959], [2.181, 0.578, 8.286], [2.887, 5.483, 5.943], [1.058, 5.058, 9.721], [3.71, 8.679, 2.648], [0.442, 1.521, 9.826], [0.673, 8.083, 7.163], [0.71, 12.725, 7.545], [0.773, 5.035, 4.695], [4.563, 11.709, 4.433], [13.152, 13.627, 9.172], [9.537, 8.586, 12.107], [9.614, 12.498, 12.541], [7.704, 12.24, 10.902], [1.45, 11.413, 11.063], [3.248, 3.039, 6.197], [9.563, 12.344, 5.508], [10.14, 1.492, 5.62], [13.725, 3.437, 8.426], [11.126, 6.615, 0.376], [13.38, 13.669, 5.748], [8.898, 10.409, 13.644], [11.677, 11.964, 11.234], [2.232, 8.681, 5.248], [11.218, 5.933, 11.078]], "Ge": [[11.595, 3.884, 9.686], [6.445, 0.357, 11.263], [2.672, 4.275, 12.257], [11.257, 3.757, 5.867], [5.534, 5.165, 2.433], [3.098, 13.065, 10.009], [11.888, 11.634, 5.845], [11.0, 10.404, 2.472], [0.752, 1.094, 13.242], [10.567, 11.066, 9.287]], "In": [[11.052, 7.336, 4.542], [12.187, 13.905, 2.068], [14.027, 8.59, 1.067], [11.019, 0.633, 7.963], [7.874, 5.99, 5.817], [6.123, 1.402, 0.878], [3.636, 12.572, 13.906], [5.223, 7.491, 13.757], [12.101, 9.235, 11.622], [8.507, 9.897, 5.117], [4.711, 8.068, 5.979], [5.178, 5.641, 9.452], [12.555, 3.126, 0.756], [4.346, 9.669, 9.994], [6.177, 1.518, 4.589], [0.728, 1.784, 3.302], [8.034, 3.178, 8.816], [6.773, 4.14, 12.865]], "Se": [[4.042, 2.991, 3.92], [5.747, 7.999, 8.39], [9.755, 4.97, 4.236], [10.335, 4.387, 0.218], [4.956, 12.022, 9.039], [1.129, 3.015, 1.005], [10.259, 1.926, 10.229], [5.409, 9.603, 1.235], [4.569, 13.735, 5.648], [3.378, 6.503, 1.632], [9.449, 7.982, 6.658], [9.205, 12.604, 8.042], [1.837, 10.028, 1.963], [12.285, 0.726, 13.643], [12.552, 9.893, 4.276], [7.274, 6.056, 0.538], [7.973, 1.424, 6.631], [0.183, 7.786, 12.621], [4.001, 0.319, 11.91], [10.134, 4.729, 7.94], [3.149, 3.652, 9.801], [12.406, 7.352, 9.598], [3.779, 6.449, 11.753], [6.312, 7.13, 4.041], [5.512, 13.086, 1.483], [4.509, 3.38, 13.978], [1.173, 13.13, 0.381], [0.298, 13.169, 3.462], [5.923, 1.695, 9.428], [7.804, 1.648, 12.886], [7.524, 5.195, 10.636], [6.073, 10.443, 5.953], [12.271, 10.299, 7.781], [2.55, 11.058, 5.668], [7.77, 2.176, 2.694], [12.089, 2.26, 3.187], [6.302, 8.847, 11.637], [9.296, 8.773, 2.774], [12.293, 10.536, 0.532], [1.743, 9.538, 9.582], [13.291, 6.262, 6.133], [12.684, 6.616, 2.288], [10.014, 12.532, 2.694], [3.049, 10.416, 12.542], [8.97, 9.392, 9.907], [6.189, 4.485, 7.145]]}}, "run_times": ["melt and quench on a learned NEP in LAMMPS, and an anneal on PET-MAD-S 1.6, 6 runs (98 to 102 atoms): 1,529 to 1,783 s each on 4 vCPUs (AMD EPYC).", "r²SCAN+rVV10 relaxation in VASP, 6 runs (98 to 102 atoms): 498 to 1,572 s each on 16 vCPUs (AMD EPYC).", "r²SCAN response to a field in VASP, 3 runs (98 to 102 atoms): 1,123 to 2,366 s each on 16 vCPUs (AMD EPYC, Intel Xeon).", "r²SCAN+rVV10 force constants in VASP, 3 runs (98 to 102 atoms): 425 to 597 s each on 16 vCPUs (AMD EPYC, Intel Xeon).", "r²SCAN+rVV10 elastic constants in VASP, 6 runs (98 to 102 atoms): 703 to 1,461 s each on 16 vCPUs (AMD EPYC, Intel Xeon).", "HSE06 levels in VASP, 4 runs (98 to 102 atoms): 175 to 240 s each on 16 vCPUs (AMD EPYC).", "r²SCAN optical spectrum in VASP, 4 runs (98 to 102 atoms): 309 to 824 s each on 16 vCPUs (AMD EPYC, Intel Xeon).", "r²SCAN response to a field in VASP, with no result: 129 s on 16 vCPUs (AMD EPYC)."]}